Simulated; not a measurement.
{"formula": "Cs3LiTi7O16", "space_group": "P1", "property": "point defect", "of": {"defect": "Ce on Li's site"}, "method": {"name": "HSE06 supercell at one k-point, with the atoms held where r²SCAN left them after a search in PBEsol, and corrected for its size", "program": "VASP 6.6.1, with our DFT code for the band gap and the permittivities, and pydefect 0.10.1 for the correction", "known_error": "Levels of a 4f shell weren't checked against measurement, but in r²SCAN Eu's lay 1.1 and 2.9 eV nearer the valence band, in two crystals, than an empirical model of spectra puts them."}, "notes": ["Charges from +3 to +1 were calculated, in a supercell of 81 atoms whose images lie 10.3 Å apart. There, at one mean-value k-point, away from Γ, VASP relaxed eleven defect structures with PBEsol, and then, with r²SCAN, the best at each charge that the defect held. A relaxation stops, often at its first step in the second functional, once it is predicted to gain under 4 meV more in the first or 8 meV in the second, and that gain is counted. One that runs out of steps may have up to 50 meV left. The size correction (after Kumagai and Oba) uses a static permittivity of 9 to 55 by axis.", "The remaining notes are on the crystal's structure and ground state.", "In a wide-gap oxide of Ti, V, Nb, Ta, Mo or W, the gap in r²SCAN is typically 0 to 15% below the measured edge of absorption, by our tests."], "caution": "Some of these results are doubtful; see the notes after them.", "structure": {"cell": {"a": 7.06, "b": 7.089, "c": 8.819, "alpha": 103.73, "beta": 89.93, "gamma": 114.7}, "sites": [["Cs", "1a", 0, 0, 0], ["Cs", "1a", 0.311, 0.6888, 1.0077], ["Cs", "1a", 0.6946, 0.318, 1.0157], ["Li", "1a", 0.0445, 0.6405, 0.3747], ["Ti", "1a", -0.0431, 0.3567, 0.6179], ["Ti", "1a", 0.2035, 0.0981, 0.6194], ["Ti", "1a", 0.285, 0.3971, 0.3735], ["Ti", "1a", 0.449, 0.8498, 0.6183], ["Ti", "1a", 0.5464, 0.145, 0.3906], ["Ti", "1a", 0.7107, 0.6037, 0.6191], ["Ti", "1a", 0.803, 0.8811, 0.3741], ["O", "1a", 0.0545, 0.1639, 0.4429], ["O", "1a", 0.1521, 0.4391, 0.2325], ["O", "1a", 0.0967, 0.272, 0.752], ["O", "1a", 0.2063, 0.5736, 0.5653], ["O", "1a", 0.3134, 0.9241, 0.4522], ["O", "1a", 0.3347, 1.0096, 0.7559], ["O", "1a", 0.3989, 0.2137, 0.2563], ["O", "1a", 0.4502, 0.3349, 0.5756], ["O", "1a", 0.5532, 0.6628, 0.4389], ["O", "1a", 0.6023, 0.7772, 0.7509], ["O", "1a", 0.6567, 0.9834, 0.2566], ["O", "1a", 0.6967, 0.0887, 0.5751], ["O", "1a", 0.7976, 0.4111, 0.4523], ["O", "1a", 0.8911, 0.7357, 0.233], ["O", "1a", 0.8667, 0.5418, 0.7556], ["O", "1a", 0.9388, 0.8413, 0.565]], "relaxed_in": "r²SCAN", "starting_structure": "a guess, made by putting other elements into another crystal's structure, and relaxing or resizing it with learned potentials"}, "values": {"stable_charges": null, "transition_levels": null}, "ground_state": {"method": "r²SCAN", "program": "our DFT code", "energy_above_hull_meV_per_atom": 0, "magnetic_order": "none"}, "notes_on_the_results": {"notes": ["VASP then ran HSE06 on three of the defect's structures and on the perfect cell, with the atoms held. Those are the states that were stable in r²SCAN or might become so, with any other spin that lay lowest in PBEsol but that neither of the two could hold, and the hybrid hasn't tested any other charge. The valence-band top is the perfect cell's highest level, moved by r²SCAN's step from its k-point to the true top, and the gap of 4.6 eV is HSE06's by our DFT code.", "Its levels in HSE06 aren't settled, since not every run finished soundly.", "Counting from the valence-band top, the study from r²SCAN's energies, in the same gap, has (+3/+2) at 3.00 eV; (+2/+1) at 4.38 eV; (+1/0) not settled.", "These further numbers aren't settled. By HSE06's own states, at +3 and +2, (+3/+2) lies 1.81 eV below the conduction-band bottom.", "The remaining notes are on the crystal's structure and ground state.", "The crystal's relaxation moved far from the starting structure."]}, "run_times": {"this_property": ["Our DFT code, r²SCAN single point (27 atoms, 24 k-points): 28 s on 4 vCPUs (Intel Xeon).", "Our DFT code, HSE06 single point with band energies (27 atoms, 18 k-points, bands at 4 k-points): 3.1 min on 16 vCPUs (Intel Xeon).", "Our DFT code, r²SCAN single point with band energies (27 atoms, 48 k-points, bands at 4 k-points): 10 s on 16 vCPUs (AMD EPYC).", "Our DFT code, r²SCAN DFPT Γ-point phonons, permittivity and Born charges with their ground state (27 atoms, 24 k-points, further k-points of its own for the field's response): 76 s on 16 vCPUs (AMD EPYC).", "pydefect, finite-size charge corrections, 16 runs: 2 to 5 s each on 4 vCPUs (AMD EPYC), summing to 53 s.", "Its runs, timed or not, include those on the perfect crystal, and the semilocal search for the defect's structures."]}}